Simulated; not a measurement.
{"fragment": "RhCl(CO)2", "formula": "RhC2O2Cl", "covered_by": "CO*, 8 in the cell, or 7.5 a nm²", "face": "Rh(211)", "about": "Part of a network of reactions for the thermal atomic layer deposition of Rh on itself. The slab was cut from the crystal at rev-vdW-DF2's lattice (a = 3.811 Å), and is 8.4 Å thick, with its lowest 50% of atoms held. It has (111) terraces three atoms wide, between (100) steps. In rev-vdW-DF2's tests of this slab with Cl, CO and an adatom, a finer k-mesh than the energies' moved an energy of adsorption by up to 0.02 eV (1.3%), a wider cell (where the site was the same) by 0.006 eV (0.4%), and more held layers by 0.03 eV (1.7%), where the percentages are of those energies' mean size. The clean slab has no moment in rev-vdW-DF2, but r²SCAN+rVV10 has a magnetic state that is 2 meV an atom lower, which isn't used.", "method": "Plane-wave PAW DFT in our DFT code. rev-vdW-DF2 made the structures and vibrations, from starts that learned potentials proposed, and r²SCAN+rVV10, optB88-vdW and RPBE are single points on those structures. optB88-vdW is close kin to rev-vdW-DF2, so their agreement shows little. RPBE has no dispersion, so it binds large fragments too weakly, to the slab and to each other. A star marks what is adsorbed. Energies are electronic, with no zero-point energy unless they say so. PET-MAD ran with D3 dispersion. The slab is Rh72, with its lowest 36 atoms held, in a cell of 1.07 nm² by 25 Å, with a dipole correction. Its k-mesh is 2×2 shifted for structures and 3×3 for energies, which are extrapolated from a Gaussian smearing of 0.2 eV. Each energy had a search for lower electronic states. rev-vdW-DF2's also tested for a magnet, and the other methods have spin only where it found one. In a bond or a structure the slab's atoms are marked (s) and the layer's (l), and z is from the slab's highest atom under the layer alone. Atoms count as bonded within 1.22 times the sum of their covalent radii plus 0.1 Å, and hollows of different stacking aren't told apart. Wavenumbers are with the slab held still, so by the reduced mass the stretch of a bond to one of its atoms is too low, by up to about half where that atom is much the lighter. The layer is held still too, so the stretch of a heavy atom's bond to one of its light atoms can be several times too low. The layer's copies are spectators, and whatever the equation names is added to them. Every structure has that same count, which stay whole on the slab but are arranged anew, and its energy is taken against the layer alone, as its own search arranged it, which needn't be the lowest way. What is added can squeeze the spectators into the rest of a small cell, which can cost more than on a wide face at this coverage. Only a metal atom that is added, bare or in a complex, may bond to spectators, and not if one of its ligands is their like. Any other bond to one counts as another species, and so as another step. Whether such a layer would form, or last at a process's temperature, isn't tested here.", "the_layer_alone_in_rev-vdW-DF2": {"copies_by_their_bonds": {"C to 2 Rh": 6, "C to 1 Rh": 2}}, "known_errors": ["Against 9 binding energies of H, O and small molecules on Ru, Rh and Ir, derived from measurements, the mean absolute error was 0.33 eV (29% of the mean size) in rev-vdW-DF2, 0.49 (43%) in r²SCAN+rVV10, 0.33 (29%) in optB88-vdW and 0.29 (25%) in RPBE. In rev-vdW-DF2, all of them were too strong. RPBE's error is mostly that of NH₃ and two alkanes, which it binds too weakly or not at all. In rev-vdW-DF2, 7 differences between them of over 0.2 eV (0.61 on average) were 25% off, and 100% had the right sign. So rev-vdW-DF2 missed our pass mark (0.2 eV and 25%, with differences under 50% off and 85% right in sign). Trends between faces are barely tested. No measured case had a halogen, a precursor or a large ligand, or was on Mo or a compound.", "In all 26 whole reactions that were checked against tabulated enthalpies (of metal halides, carbonyls and RuO₄), all four methods put the way from the gaseous precursor to the film too far uphill, by a mean 1.6 to 1.9 eV a molecule (47% to 57% of the mean size). Their spread doesn't show this error, and how it's shared among the steps is unknown.", "That check is of clean faces. Among spectators only two values were checked, water's binding among O on Ru and CO's barrier to burning among O on Rh (with 0.44 of a layer, against the measured 0.5), and the mean absolute error was 0.18 eV (20% of the mean size) in rev-vdW-DF2, 0.33 (37%) in r²SCAN+rVV10, 0.18 (21%) in optB88-vdW and 0.27 (30%) in RPBE. These are too few for a pass.", "A lower arrangement may exist. A fragment that is no step's reactant has seldom had such a start.", "Of 161 random states and tops on covered faces, a search twice as long from another seed found one lower by over 0.1 eV for 29 (18%), by 1.12 eV at most, and only a higher one for 25. It found one for 1 of the 2 that had none.", "In 14 random cases with no spin in the narrower cells, VASP's r²SCAN+rVV10 gave the saddles' heights over their two ends within 0.008 eV of this program's on average (1.0% of their mean size), and 0.04 eV at worst."], "search": "The learned potential PET-MAD relaxed 56 starts, and then 32 changes to the lowest. The starts brought the free molecule down onto the layer or into a hole in it, or took its poses from the clean face, so a lower form may lie behind a barrier. Some were set aside, as it bonded to a spectator (14 starts); it broke up (1 start). Another learned potential relaxed the lowest again. DFT relaxed 5 of the proposed structures.", "reaction": "RhCl(CO)2(g) → RhCl(CO)2*", "its_energy_eV": {"covered": {"rev-vdW-DF2": -3.49, "r²SCAN+rVV10": -4.0, "optB88-vdW": -3.31, "RPBE": -0.84, "range": "3.16 eV, 109% of their mean size (0.69 eV without RPBE)", "signs": "agree"}, "clean": {"rev-vdW-DF2": -4.38, "r²SCAN+rVV10": -4.92, "optB88-vdW": -4.29, "RPBE": -2.63}}, "rise_from_the_clean_face_eV": {"rev-vdW-DF2": 0.89, "r²SCAN+rVV10": 0.93, "optB88-vdW": 0.97, "RPBE": 1.8, "range": "0.91 eV, 79% of their mean size (0.08 eV without RPBE)", "signs": "agree"}, "in_rev-vdW-DF2": {"bonded": "Rh to 5 Rh; C to 2 Rh; Cl to 1 Rh", "bonded_on_the_clean_face": "Rh to 5 Rh; C to 1 Rh (×2); Cl to 3 Rh", "bonds_to_the_slab_Å": {"Rh1–Rh(s)": [2.62, 2.66, 2.72, 2.73, 2.77], "C4–Rh(s)": [2.03, 2.08], "Cl6–Rh(s)": [2.37]}, "own_bonds_Å": {"Rh1–C2": 1.88, "C2–O3": 1.15, "Rh1–C4": 2.36, "C4–O5": 1.17, "Rh1–Cl6": 2.43}, "bader_charge_e": -0.23, "bader_charges_e": {"Rh1": 0.34, "C2": 1.02, "O3": -1.05, "C4": 0.81, "O5": -1.03, "Cl6": -0.33}, "work_function_eV": {"the_layer_alone": 6.65, "with_it": 6.89}, "wavenumbers_cm-1": "59 81 97 98 112 129 139 213 221 224 302 360 383 387 434 450 1832 2035", "to_the_nearest_spectators_Å": ["C4–C(l) 2.80", "O3–O(l) 3.00", "C2–O(l) 3.01"], "structure_Å": "Rh1 0.00 0.00 0.77; C2 -0.44 1.05 2.27; O3 -0.66 1.61 3.24; C4 -1.45 -1.66 1.61; O5 -1.59 -1.91 2.75; Cl6 2.33 -0.27 1.39; Rh(s) -1.17 0.79 -1.56; Rh(s) 0.89 -0.91 -1.56; Rh(s) 1.22 1.64 -0.87; Rh(s) -0.43 -2.59 0.05; Rh(s) -2.53 -0.87 0.08; Rh(s) 3.29 -0.10 -0.77; C(l) -3.97 -0.43 1.44; O(l) 0.02 4.44 2.55; O(l) -2.65 2.93 1.46"}, "doubts": ["Some of these results are doubtful; see the notes after them."], "notes_on_the_results": {"doubts": ["In rev-vdW-DF2 2 of 5 starts of RhCl(CO)2* on the clean face didn't stay as they were. The lowest of those became Rh(CO)2* + Cl*, 0.30 eV below the given state, which may be short-lived.", "On PET-MAD 28 of 112 starts of RhCl(CO)2* on the clean face broke up, so it may split as it lands. Its state is only the lowest that stayed whole."]}, "run_times": ["a search for a fragment's layers with the learned potential PET-MAD (116 atoms): 4,606 s on 16 vCPUs (AMD EPYC).", "anneals by molecular dynamics, and relaxations with a learned potential, and not DFT (88 atoms): 106 s on one shared H100.", "relaxations with a learned potential, and not DFT, 2 runs (88 to 94 atoms): 1 to 2 s each on one shared H100.", "rev-vdW-DF2 relaxation of a slab in our DFT code, 9 runs (88 to 94 atoms): 210 to 1,204 s each on 16 vCPUs (AMD EPYC, Intel Xeon).", "rev-vdW-DF2 single point on a slab in our DFT code, with a search for lower electronic states, 3 runs (88 to 94 atoms): 57 to 557 s each on 16 vCPUs (AMD EPYC, Intel Xeon).", "a search for a fragment's poses with the learned potential PET-MAD (78 atoms): 1,270 s on 16 vCPUs (AMD EPYC).", "a search for a fragment's poses among spectators with the learned potential PET-MAD (94 atoms): 680 s on 16 vCPUs (AMD EPYC).", "r²SCAN+rVV10 single point on a slab in our DFT code, with a search for lower electronic states, 2 runs (88 to 94 atoms): 312 to 536 s each on 16 vCPUs (AMD EPYC, Intel Xeon).", "optB88-vdW single point on a slab in our DFT code, with a search for lower electronic states, 2 runs (88 to 94 atoms): 61 to 69 s each on 16 vCPUs (AMD EPYC).", "RPBE single point on a slab in our DFT code, with a search for lower electronic states, 2 runs (88 to 94 atoms): 42 to 43 s each on 16 vCPUs (AMD EPYC).", "rev-vdW-DF2 force constants of an adsorbate by finite differences in our DFT code (94 atoms): 1,307 s on 16 vCPUs (Intel Xeon)."]}